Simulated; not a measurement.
{"formula": "C12H14CoN4O6", "space_group": "P-1", "property": "band gap", "method": {"name": "HSE06, without phonons or spin–orbit coupling", "program": "dft", "known_error": "In our tests on 44 magnetic insulators of 3d metals, HSE06 missed the measured gap, mostly an edge of absorption, by 0.7 eV on average, and was usually too wide."}, "notes": ["The least direct gap is taken within one spin.", "Excitations within a partly filled d shell can absorb light far below this gap.", "Coordinates of k are in the reciprocal axes of the conventional cell.", "The remaining notes are on the crystal's structure and ground state.", "r²SCAN+rVV10 can choose the wrong magnetic order, or give one to a crystal that really has none."], "caution": "The crystal's structure or ground state is in some doubt; see the notes after the results.", "values": {"band_gap_eV": 3.17, "gap_type": "between opposite spins", "valence_top_at": "zone-boundary point k = (0.5, −0.5, 0)", "conduction_bottom_at": "zone-boundary point k = (0.5, −0.5, 0)", "least_direct_gap_eV": 3.18, "least_direct_gap_at": "zone-boundary point k = (0.5, −0.5, 0)"}, "structure": {"cell": {"a": 4.995, "b": 6.274, "c": 12.12, "alpha": 104.42, "beta": 90.32, "gamma": 112.39}, "sites": [["Co", "1a", 0, 0, 0], ["C", "2i", 0.007, 0.1114, 0.7834], ["C", "2i", 0.0474, 0.1109, 0.6702], ["C", "2i", 0.1484, 0.7519, 0.1442], ["C", "2i", 0.2216, 0.8437, 0.7691], ["C", "2i", 0.2596, 0.8428, 0.6548], ["C", "2i", 0.3939, 0.6882, 0.5837], ["O", "2i", 0.1708, 0.7733, 0.0422], ["O", "2i", 0.2485, 0.6339, 0.1874], ["O", "2i", 0.3916, 0.2907, 0.0712], ["N", "2i", 0.0973, 0.9775, 0.8326], ["N", "2i", 0.1728, 0.978, 0.6058], ["H", "2i", 0.03, 0.7835, 0.3699], ["H", "2i", 0.2971, 0.7384, 0.8098], ["H", "2i", 0.2246, 0.5258, 0.5285], ["H", "2i", 0.3659, 0.4415, 0.1072], ["H", "2i", 0.5354, 0.7824, 0.5279], ["H", "2i", 0.4838, 0.3683, 0.3629], ["H", "2i", 0.5587, 0.3134, 0.0267]], "relaxed_in": "r²SCAN+rVV10", "starting_structure": "a measured one from the Crystallography Open Database"}, "ground_state": {"method": "r²SCAN+rVV10", "program": "dft", "energy_above_hull_meV_per_atom": 177, "band_gap_eV": 1.48, "magnetic_order": "ferromagnetic", "kind_of_order_is_decided_in_this_method": false}, "notes_on_the_results": {"notes": ["The valence top is in the minority spin, and the conduction bottom in the other.", "The remaining notes are on the crystal's structure and ground state.", "Its volume ends 8% smaller than in the measured structure from which it began. The calculation leaves out thermal and zero-point expansion.", "The magnetic order is undecided, since the lowest states are too close to rank with confidence.", "With one of its ions in another spin state, the crystal lies about as low, and the real one may be in that state."]}, "run_times": {"this_property": ["HSE06 single point with band energies (37 atoms, 30 k-points, bands at 6 k-points, spin-polarised): 94 s on 16 vCPUs (AMD EPYC)."]}}